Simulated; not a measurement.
{"formula": "Pb2TeO6", "space_group": "P-31c", "property": "relaxed structure and formation energy", "method": {"name": "r²SCAN", "program": "dft", "known_error": "On oxides and halides in our tests, it missed measured formation enthalpies by 0.07 eV per atom and volumes by 1% on average. Its competing phases and elements may have used any of our builds. Put on one zero, their energies agreed within 0.13 meV per atom in nine of ten, but about one magnetic run in fifty ended in another state."}, "notes": ["A learned potential took the relaxation's first steps, and DFT finished it. No distortion of lower symmetry was looked for, except any that an order of spins or orbitals brings, so the crystal may be unstable against one.", "The values with spin–orbit coupling rest on a further run, with no atom moved. All the others leave it out. In our tests on four compounds of Pb, formation energies lay 0.12 eV per atom below measured enthalpies on average without the coupling, and 0.03 below with it.", "The hull is built from a list of measured and predicted phases of these elements, in the same method. Most of those were relaxed by a learned potential and then loosely by DFT, which in a few left the potential's cell as it was.", "Without spin–orbit coupling, which lowers free atoms of Tl, Pb, Bi and Po, the cohesive energy is too high.", "A label such as Pb1 counts that element's sites, in the structure's order.", "The formation energy is relative to fcc Pb, trigonal Te and O₂ molecules.", "Our list of phases has no other structure of this formula, so none was compared.", "The gap in r²SCAN is typically 20 to 30% too narrow, by our tests."], "structure": {"cell": {"a": 5.498, "c": 10.56}, "sites": [["Pb", "2b", 0, 0, 0], ["Pb", "2c", "1/3", "2/3", 0.25], ["Te", "2d", "2/3", "1/3", 0.25], ["O", "12i", 0.032, 0.3896, 0.6446]], "relaxed_in": "r²SCAN", "before_relaxation": {"source": "a guess, made by putting other elements into another crystal's structure, and relaxing or resizing it with learned potentials", "space_group": "P-31c", "cell": {"a": 5.506, "c": 10.607}, "sites": [["Pb", "2b", 0, 0, 0], ["Pb", "2c", "1/3", "2/3", 0.25], ["Te", "2d", "2/3", "1/3", 0.25], ["O", "12i", 0.0308, 0.3894, 0.6444]]}}, "values": {"formation_energy_eV_per_atom": -1.129, "energy_above_hull_meV_per_atom": 0, "cohesive_energy_eV_per_atom": 3.9, "band_gap_eV": 1.51, "gap_is_direct": false, "least_direct_gap_eV": 1.93, "density_g_per_cm3": 7.67, "volume_Å3_per_atom": 15.36, "magnetic_order": "none", "formation_energy_with_spin_orbit_eV_per_atom": -1.054, "band_gap_with_spin_orbit_eV": 1.47, "least_direct_gap_with_spin_orbit_eV": 1.9, "dimensions_of_bonding": 3, "is_polar": false, "nearest_neighbours_Å": {"Te–O": 1.94, "Pb–O": 2.18}, "neighbours": {"Pb1": "6 O at 2.56 Å [PbO₆ octahedron]", "Pb2": "6 O at 2.18 Å [PbO₆ octahedron, angles 74 to 96°]", "Te": "6 O at 1.94 Å [TeO₆ octahedron, angles 85 to 95°]", "O": "1 Te at 1.94 Å and 2 Pb at 2.18 and 2.56 Å"}, "lowest_mixture_of_other_formulas": [{"formula": "Pb2TeO5", "space_group": "C2/c", "share_of_atoms": 0.889, "formation_energy_eV_per_atom": -1.255, "structure_is_from": "the Materials Project"}, {"formula": "O2", "space_group": "C2/m", "share_of_atoms": 0.111, "formation_energy_eV_per_atom": -0.028, "structure_is_from": "the Materials Project"}], "energy_above_that_mixture_meV_per_atom": -10}, "notes_on_the_results": {"notes": ["Through its 6 O, Pb1 shares corners with 6 Pb (Pb–O–Pb 121°) and 6 Te. Through its 6 O, Pb2 shares edges with 3 Te, and corners with 6 Pb (Pb–O–Pb 121°). Through its 6 O, Te shares edges with 3 Pb, and corners with 6 Pb.", "The relaxed crystal is itself among the listed phases, one built by analogy with a form of PbSnTeO₆.", "No moments survive from a start with parallel spins.", "The band gap is indirect, from a point near k = (0.33, 0.33, 0.33) to Γ. The least direct gap lies at Γ. Here k is in the reciprocal axes of the conventional cell."]}, "run_times": {"relaxation_and_ground_state": ["The learned potential PET-MAD, first guess at the structure, which DFT may not use (18 atoms): 13 s on 4 vCPUs (Intel Xeon).", "r²SCAN single point, 3 runs (18 atoms): from 5 s (32 k-points) to 10 s (196 k-points) on 4 vCPUs (AMD EPYC), summing to 24 s.", "r²SCAN relaxation (18 atoms, 48 k-points, 5 steps): 8 s on 4 vCPUs (AMD EPYC).", "r²SCAN single point with band energies, 3 runs (18 atoms, 48 k-points): from 8 s (bands at 15 k-points) to 12 s (bands at 21 k-points) on 4 vCPUs, summing to 30 s.", "r²SCAN+SOC single point with band energies (18 atoms, 32 k-points, bands at 10 k-points): 12 s on 16 vCPUs (Intel Xeon).", "Together these used 8.2 vCPU-minutes."]}}